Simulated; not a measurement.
{"formula": "YAg2Zn3", "space_group": "P6/mmm", "property": "surface energy and work function", "of": {"face": "(0 0 0 1)", "termination": "half a plane of Zn, with YAg2 at 2.21 Å beneath it as cut"}, "method": {"name": "r²SCAN on a slab", "program": "dft", "known_error": "In our r²SCAN tests, work functions were 0.2 eV too low on average and up to 0.7 (37 faces of 16 crystals), and five elements' mean surface energies within 21% of measurement; compounds' are untested."}, "notes": ["The surface stress is rough: in our test on one face of a metal, it went from 0.8 to 1.9 N/m with the mesh and the thickness.", "The cut leaves half of one plane on each side, and a face that ends in a whole plane can have very different values.", "The cut breaks 24.7 Ag–Zn (2.69 Å), 24.7 Y–Zn (3.45 Å) and 16.5 Zn–Zn (2.65 Å) bonds per nm², for the two new faces together.", "The slab is bare and stoichiometric. A learned potential (PET-OMat) chose its cut and starting positions, from which r²SCAN relaxed it. A reconstruction may have been missed, and no other thickness was tried."], "caution": "Some of these results are doubtful; see the notes after them.", "values": {"surface_energy_J_per_m2": 1.28, "work_function_eV": 3.64, "tensile_surface_stress_averaged_over_directions_N_per_m": 0.4, "outer_atoms_move_out_from_slab_middle_A": {"Zn": -0.28}}, "structure": {"cell": {"a": 5.294, "c": 4.429}, "sites": [["Y", "1a", 0, 0, 0], ["Ag", "2c", "1/3", "2/3", 0], ["Zn", "3g", 0.5, 0, 0.5]], "relaxed_in": "r²SCAN", "starting_structure": "a calculated one from the Alexandria database", "slab": {"atoms": 48, "thickness_A": 17.7, "surface_cell": {"a": 5.29, "b": 9.17, "gamma": 90.0}}}, "ground_state": {"method": "r²SCAN", "program": "dft", "energy_above_hull_meV_per_atom": 14, "magnetic_order": "none"}, "notes_on_the_results": {"notes": ["Relaxing forms new Zn–Zn bonds of 2.66 Å in place of severed ones.", "It moves Zn atoms by up to 1.1 Å, so the values are of a face that has rearranged, and may no longer end as it was cut.", "Another cut of this face gives 1.27 J/m², as the mean of its two sides."]}, "run_times": {"this_property": ["The learned potential PET-OMat, first guess at the structure, which DFT may not use (6 atoms): 9 s on 4 vCPUs (Intel Xeon).", "The learned potential PET-OMat, screening and relaxations of candidate slabs, 4 runs (at most 112 atoms): from 42 s (1 face) to 3.9 min (12 faces) on 16 vCPUs (Intel Xeon), summing to 6.5 min.", "r²SCAN relaxation in a fixed cell, 7 runs (cell with vacuum): from 21 s (18 atoms, 63 k-points, 4 steps) to 4.5 min (60 atoms, 24 k-points, 9 steps) on 16 vCPUs, summing to 8.9 min.", "r²SCAN single point, 11 runs: from 16 s (12 atoms, 990 k-points) to 3.6 min (60 atoms, 48 k-points, cell with vacuum) on 16 vCPUs, summing to 13 min.", "r²SCAN single point, 3 runs (6 atoms): from 12 s (1,815 k-points) to 37 s (2,541 k-points) on 4 vCPUs, summing to 83 s.", "Together these used 7.6 vCPU-hours.", "These runs were for 7 cuts of its faces together."]}}